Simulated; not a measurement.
{"step": "chain-C6* → CCCCC* + C*", "abbreviations": {"chain-C6": "a chain of bare carbon atoms, C6"}, "face": "Ir(211)", "about": "Part of a survey of atoms and small clusters of C, B, Si and P, some with N or O, which a precursor or co-reactant might leave in the thermal atomic layer deposition of Ir on itself. The slab was cut from the crystal at rev-vdW-DF2's lattice (a = 3.859 Å), and is 8.5 Å thick, with its lowest 50% of atoms held. It has (111) terraces three atoms wide, between (100) steps. In rev-vdW-DF2's tests of this slab with Cl, CO and an adatom, a finer k-mesh than the energies' moved an energy of adsorption by up to 0.008 eV (0.4%), a wider cell (where the site was the same) by 0.009 eV (0.5%), and more held layers by 0.02 eV (1.2%), where the percentages are of those energies' mean size.", "method": "Plane-wave PAW DFT in our DFT code. rev-vdW-DF2 made the structures and vibrations, from starts that learned potentials proposed, and r²SCAN+rVV10, optB88-vdW and RPBE are single points on those structures. optB88-vdW is close kin to rev-vdW-DF2, so their agreement shows little, and RPBE has no dispersion, so it binds large fragments too weakly. A star marks what is adsorbed. Each fragment is alone in its cell on a clean face, where a film that grows is crowded and rough. Energies are electronic, with no zero-point energy unless they say so. The slab is Ir72, with its lowest 36 atoms held, in a cell of 1.09 nm² by 25 Å, with a dipole correction. Its k-mesh is 2×2 shifted for structures and 3×3 shifted for energies, which are extrapolated from a Gaussian smearing of 0.2 eV. Each energy had a search for lower electronic states. rev-vdW-DF2's also tested for a magnet, and the other methods have spin only where it found one. Wavenumbers are with the slab held still, so by the reduced mass the stretch of a bond to one of its atoms is too low, by up to about half where that atom is much the lighter. Reactants and products are each at their lowest found, and apart, from runs that aren't among those timed here. Atoms count as bonded within 1.22 times the sum of their covalent radii plus 0.1 Å, and hollows of different stacking aren't told apart.", "search": "The learned potential PET-MAD began 18 scans and 40 guesses with the bonds half made, and refined the lowest, which it also tried at 24 other places. Another learned potential climbed from 32 copies of the lowest tops. DFT tried 2 of the lowest paths, and a lower one may exist. Moves between sites and conformers are taken to be faster than the step. One calculator jumped between all these structures, which is the likely cause of any warning on its trajectory's energy.", "known_errors": ["Against 15 barriers of small molecules on Ru, Rh, Ir and NiAl, derived from measurements (three are those of functionals that match molecular beams, one of them RPBE), the mean absolute error was 0.41 eV (46% of the mean size) in rev-vdW-DF2, 0.50 (55%) in r²SCAN+rVV10, 0.35 (39%) in optB88-vdW and 0.16 (18%) in RPBE. On average rev-vdW-DF2 put the 7 from the gas 0.56 eV (77%) too low, the 5 splittings on the surface 0.29 eV (31%) too low and the 3 recombinations 0.28 eV (22%) too high. In rev-vdW-DF2, 29 differences between them of over 0.2 eV (0.87 on average) were 58% off, and 86% had the right sign. So rev-vdW-DF2 missed our pass mark (0.2 eV and 25%, with differences under 50% off and 85% right in sign). RPBE met it. Trends between faces are barely tested. No measured case had a halogen, a precursor or a large ligand, or was on Mo or a silicide.", "No measured case had B, Si, P, a bare cluster or a C–C scission, and the error in an energy of formation grows with each atom.", "A random 162 steps were searched again on PET-MAD alone, about three times as hard and from another seed. In rev-vdW-DF2 its top was over 0.1 eV lower (about 14% of a typical barrier) in 24, and that much higher in 11. Only 10 of the lower ones were converged saddles that lead to the products, and those were at most 0.5 eV lower.", "As a test of the program alone, VASP made r²SCAN+rVV10 single points on the same structures for 1099 steps of smaller fragments without spin. Its barriers differed from our DFT code's by a mean 0.004 eV (0.6% of their mean size), and by at most 0.03."], "outcome": "The top is a saddle that was converged on DFT's forces, with a negative curvature along its mode. DFT relaxations from its two sides gave the structures before and after it. Those could stop at 0.05 eV/Å, so either may be a shelf and no true minimum.", "top_above_the_reactants_eV": {"rev-vdW-DF2": 1.26, "r²SCAN+rVV10": 1.45, "optB88-vdW": 0.98, "RPBE": 0.86, "range": "0.59 eV, 52% of their mean size (0.47 eV without RPBE)"}, "reaction_energy_eV": {"rev-vdW-DF2": -0.33, "r²SCAN+rVV10": -0.28, "optB88-vdW": -0.72, "RPBE": -0.82, "range": "0.54 eV, 100% of their mean size (0.44 eV without RPBE)", "signs": "agree"}, "rates": {"about": "By transition-state theory, at kT/h over the highest in free energy of the top and the two sides, with no tunnelling, diffusion or count of equivalent paths. Where two fragments meet, a constant is per site, and is to be multiplied by both coverages. The adsorbate's atoms vibrate harmonically on a rigid slab, with imaginary modes and those under 50 cm⁻¹ raised to that, which understates the entropy of what is loosely bound.", "°C": [200, 300, 400], "forward": {"rev-vdW-DF2_zero_point_change_to_the_top_eV": -0.05, "rev-vdW-DF2_prefactor_over_the_top_at_300_°C_per_s": "6.1e+13", "log10_rate_constant_per_s": {"rev-vdW-DF2": [0.8, 3.2, 4.8], "r²SCAN+rVV10": [-1.2, 1.5, 3.4], "optB88-vdW": [3.8, 5.6, 6.9], "RPBE": [5.1, 6.7, 7.8], "range": [6.3, 5.2, 4.4], "range_without_RPBE": [5.0, 4.1, 3.5]}}, "backward": {"rev-vdW-DF2_zero_point_change_to_the_top_eV": -0.03, "rev-vdW-DF2_prefactor_over_the_top_at_300_°C_per_s": "7.1e+12", "log10_rate_constant_per_s": {"rev-vdW-DF2": [-3.7, -0.8, 1.2], "r²SCAN+rVV10": [-5.3, -2.1, 0.1], "optB88-vdW": [-5.0, -1.9, 0.3], "RPBE": [-4.8, -1.6, 0.5], "range": [1.6, 1.3, 1.1], "range_without_RPBE": [1.6, 1.3, 1.1]}}}, "in_rev-vdW-DF2": {"apart": {"chain-C6*": "C to 4 Ir; C to 2 Ir (×5)", "C*": "C to 3 Ir", "CCCCC*": "C to 3 Ir; C to 1 Ir; C to 2 Ir"}, "along_the_path": {"before": {"eV_against_the_top_on_the_structures_mesh": -0.28, "parting_C5–C6_Å": 1.44, "bonded": "C to 3 Ir; C to 1 Ir; C to 2 Ir; C to 4 Ir"}, "top": {"eV_against_the_top_on_the_structures_mesh": 0.0, "parting_C5–C6_Å": 1.77, "bonded": "C to 3 Ir; C to 1 Ir; C to 2 Ir; C to 5 Ir"}, "after": {"eV_against_the_top_on_the_structures_mesh": -0.28, "parting_C5–C6_Å": 2.31, "bonded": "C to 3 Ir; C to 1 Ir; C to 2 Ir; C to 5 Ir"}}, "at_the_top": {"bonds_to_the_slab_Å": {"C1–Ir(s)": [2.03, 2.03, 2.22], "C2–Ir(s)": [2.21], "C5–Ir(s)": [2.07, 2.07], "C6–Ir(s)": [2.03, 2.03, 2.08, 2.08, 2.19]}, "own_bonds_Å": {"C1–C2": 1.36, "C2–C3": 1.31, "C3–C4": 1.28, "C4–C5": 1.34, "C5–C6": 1.77}, "bader_charge_e": -1.19, "bader_charges_e": {"C1": -0.26, "C2": -0.19, "C3": -0.01, "C4": -0.03, "C5": -0.2, "C6": -0.5}, "work_function_eV": {"clean": 5.53, "with_it": 5.57}, "d_band_centre_of_the_bonded_atoms_when_clean_eV": -2.13, "largest_move_of_a_slab_atom_Å": 0.22, "wavenumbers_cm-1": "323i 146 208 249 302 337 362 373 431 446 451 472 540 554 859 1234 1678 1829", "structure_Å": "C1 0.00 0.00 1.16; C2 -0.83 -1.01 1.54; C3 -1.59 -1.95 2.02; C4 -2.40 -2.94 1.99; C5 -3.12 -3.82 1.28; C6 -2.88 -3.53 -0.44; Ir(s) -0.79 -0.97 -0.67; Ir(s) -0.53 1.64 0.09; Ir(s) 1.71 -0.19 0.09; Ir(s) -2.56 -5.48 0.18; Ir(s) -4.86 -3.60 0.18; Ir(s) -3.65 -4.47 -2.26; Ir(s) -3.29 -1.77 -1.37; Ir(s) -1.08 -3.58 -1.37"}}, "run_times": ["a search for a fragment's poses with the learned potential PET-MAD (78 atoms): 462 s on 16 vCPUs (Intel Xeon).", "a search for a step's saddles with the learned potential PET-MAD (78 atoms): 523 s on 16 vCPUs (Intel Xeon).", "rev-vdW-DF2 search for a saddle and its ends in our DFT code, with the learned potential PET-MAD choosing the steps (78 atoms): 629 s on 16 vCPUs (AMD EPYC).", "rev-vdW-DF2 relaxation of a slab in our DFT code (72 atoms): 37 s on 16 vCPUs (AMD EPYC).", "rev-vdW-DF2 single point on a slab in our DFT code, with a search for lower electronic states, 3 runs (72 to 78 atoms): 23 to 482 s each on 16 vCPUs (AMD EPYC, Intel Xeon).", "r²SCAN+rVV10 single point on a slab in our DFT code, with a search for lower electronic states, 2 runs (72 to 78 atoms): 120 to 234 s each on 16 vCPUs (AMD EPYC).", "optB88-vdW single point on a slab in our DFT code, with a search for lower electronic states, 2 runs (72 to 78 atoms): 48 to 96 s each on 16 vCPUs (AMD EPYC, Intel Xeon).", "RPBE single point on a slab in our DFT code, with a search for lower electronic states, 2 runs (72 to 78 atoms): 37 to 90 s each on 16 vCPUs (AMD EPYC, Intel Xeon).", "searches for saddles and their ends with a learned potential, and not DFT (78 atoms): 38 s on one shared H100.", "rev-vdW-DF2 force constants of an adsorbate by finite differences in our DFT code (78 atoms): 956 s on 16 vCPUs (AMD EPYC)."]}